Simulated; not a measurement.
{"material": "amorphous SiO₂/largely crystalline HfO₂ with an oxide layer of 50% Eu and 50% La", "family": "dipole layers between amorphous silica and largely crystalline hafnia", "design": {"dopant": "La", "codopant": "Eu", "share": 50}, "added_cations_1e14_per_cm2": {"Eu": 3.63, "La": 3.63}, "method": "Learned potentials made this structure. NEP89 quenched the two films, and PET-MAD relaxed them, and then, with every mass set to 25 u, melted the middle of the stack at 5000 K, held it at 3200 K for 4.5 ps, cooled it to 1400 K in 9 ps and then to 100 K, and relaxed it. r²SCAN in VASP at 420 eV (PAW, Γ point, dipole correction) then relaxed it for up to 12 steps, towards 0.12 eV/Å. Atoms tagged 0 stayed where the potentials put them, and those tagged 2 moved as one body. A threshold shift is the vacuum step of a blank, which is the same stack with a layer of HfO₂, less this stack's. The learned potential is poor for open 4f shells, so it melted Y in place of Eu, and only the DFT relaxation tells the two apart. There Eu is trivalent, with its 4f electrons held in the core, so their levels are left out of the gap. Our DFT code has no PAW file of Eu, Gd or Yb with 4f in the core, so VASP calculated these cells. The undoped ones are our DFT code's.", "check_against_measurements": "This method missed its check: for six elements, differences between mean shifts were 0.32 V off, where 0.25 was allowed and predicting no change gives 0.44. That supports a large change's direction, and not its size. The other quantities are unchecked. No measured shift was compared for Eu.", "limits": "There is no silicon channel, gate metal or fixed charge, and the layer was put at the interface by hand. The potentials have no explicit long-range electrostatics. PET-MAD's energies favour large dipoles more than r²SCAN's do, so it probably exaggerates differences between layers. The slab's free faces can set its gap. The melt's height is fixed by an assumed volume for each oxide, which the added thickness mostly repeats.", "note": "This is one small glass. Its step scatters from glass to glass by 0.6 to 1.2 V, depending on the layer, so only the mean of many is a prediction. A state's shares are of its weight inside VASP's PAW spheres, and another division would give other shares.", "zero_of_the_shifts": "The blank only adds HfO₂ to HfO₂, which should shift nothing, yet its vacuum step lies 0.26 ± 0.05 V from that of the stack with no layer, for an unknown cause. So the zero of these shifts is unsure by about that much, and those from the blank were mostly more negative than the measured ones.", "threshold_shift_of_all_cells_V": {"mean": -0.536, "standard_error": 0.068, "cells": 127, "mean_from_the_stack_with_no_layer": -0.275}, "r2SCAN": {"vacuum_step_hafnia_less_silica_eV": -0.789, "slab_gap_eV": 4.142, "highest_filled_state_shares": {"O": 0.94, "Si": 0.0, "Hf": 0.06, "Eu": 0.0, "La": 0.0}, "lowest_empty_state_shares": {"O": 0.15, "Si": 0.0, "Hf": 0.56, "Eu": 0.07, "La": 0.22}, "threshold_shift_V": -0.563, "largest_force_left_eV_per_angstrom": 0.56, "dopants": {"Eu": {"effective_coordination_number": 4.95, "oxygen_bond_angstrom": 2.282, "share_of_its_oxygens_on_Si": 0.37, "share_of_its_oxygens_on_Hf": 0.74}, "La": {"effective_coordination_number": 4.9, "oxygen_bond_angstrom": 2.437, "share_of_its_oxygens_on_Si": 0.3, "share_of_its_oxygens_on_Hf": 0.7}}, "Si_O_Si_bridges": 42, "oxygens_on_one_Si": 12, "O_O_bonds": 0}, "structure_from_the_learned_potentials": {"cell_angstrom": [10.5, 10.5, 29.0], "elements": "O O O O Si O O Si O Si O Si O O O O O Si Si O O Si Si Si O Si O O O Si O O O Si Si O O O Si O Si O O Si O Si O O Si O O O O O Si O O O O O O Si O Si Si O O O Si O O Si O O Hf O O O O O Hf O Hf Hf O O O Hf Hf O Hf Hf O O Hf Hf O O O O O O O O O Hf O O Hf Hf O O O O O O O Hf O O O Hf Hf Hf O Hf Hf O O O Hf O O O Hf O O O Hf O Hf O Hf O O O O Eu O O O La Eu O O La O La O O La Eu Eu O", "tags": "11101010110011101010101001111111010100000111000000000001100111001111000111221212221211212222211111112212122121221211212111211122221221122111212211111111111111111111", "positions_angstrom": [[5.927, 4.366, 10.113], [7.603, 7.849, 9.85], [0.126, 0.798, 11.672], [5.884, 2.443, 5.4], [0.923, 8.28, 13.987], [0.564, 1.267, 5.315], [3.344, 3.491, 13.933], [8.22, 1.629, 8.2], [9.11, 6.006, 9.025], [4.333, 3.644, 12.664], [4.979, 0.571, 7.166], [3.121, 4.092, 7.583], [5.916, 7.432, 12.101], [9.854, 7.758, 14.01], [7.406, 7.613, 14.926], [8.508, 2.124, 5.161], [0.298, 7.97, 9.84], [9.2, 8.319, 5.777], [1.567, 7.799, 8.813], [8.0, 7.351, 5.171], [5.326, 0.64, 9.889], [5.835, 0.018, 8.419], [7.405, 7.494, 11.481], [1.862, 1.843, 8.677], [3.276, 1.653, 5.531], [4.376, 7.857, 8.92], [8.546, 1.85, 9.803], [3.463, 4.754, 9.016], [3.826, 4.86, 11.656], [4.529, 5.131, 10.142], [9.997, 5.91, 16.616], [1.348, 6.162, 8.73], [7.012, 6.582, 7.448], [0.05, 6.289, 9.741], [3.934, 6.487, 6.07], [2.937, 8.454, 9.406], [9.583, 1.3, 7.397], [5.411, 6.386, 5.376], [4.66, 1.943, 6.35], [0.157, 7.94, 5.128], [6.974, 6.236, 5.847], [1.267, 9.272, 12.771], [3.163, 1.937, 9.589], [9.956, 1.98, 10.746], [1.915, 0.639, 7.586], [9.534, 1.0, 5.794], [1.792, 3.168, 7.715], [2.84, 7.321, 5.211], [8.152, 7.243, 8.409], [7.395, 0.229, 8.012], [2.162, 9.77, 5.325], [4.149, 7.168, 7.512], [7.429, 4.682, 5.529], [3.195, 5.057, 6.295], [1.643, 8.293, 5.708], [2.917, 0.318, 11.525], [4.76, 6.732, 9.99], [9.048, 9.944, 5.526], [7.467, 2.858, 7.442], [8.174, 6.083, 11.85], [4.592, 2.265, 11.833], [4.034, 1.224, 10.72], [4.41, 3.12, 7.439], [1.981, 0.748, 5.94], [1.512, 0.313, 12.387], [0.581, 2.061, 9.606], [5.508, 8.962, 8.641], [1.709, 1.167, 13.774], [7.337, 3.072, 5.834], [9.196, 7.953, 7.38], [1.437, 8.235, 7.305], [8.37, 8.528, 13.996], [5.801, 2.482, 18.038], [0.608, 8.734, 20.215], [2.347, 0.5, 23.444], [0.595, 6.898, 23.868], [7.506, 2.975, 20.143], [2.351, 9.747, 21.86], [4.411, 0.199, 19.37], [5.848, 9.754, 21.856], [9.346, 0.501, 23.442], [5.848, 7.227, 22.057], [9.324, 9.408, 19.686], [5.847, 0.504, 23.44], [2.323, 3.327, 18.01], [6.359, 7.192, 18.335], [5.847, 1.977, 22.05], [7.758, 1.93, 18.461], [7.598, 8.341, 22.34], [7.598, 4.458, 23.813], [5.847, 5.753, 23.445], [0.599, 3.086, 22.342], [4.099, 4.458, 23.817], [0.815, 3.383, 20.21], [6.421, 4.194, 15.089], [3.028, 9.494, 16.251], [5.846, 4.175, 13.069], [0.696, 1.618, 16.578], [9.423, 3.294, 18.129], [7.454, 4.758, 16.841], [0.598, 4.456, 23.813], [9.348, 7.222, 22.047], [2.05, 1.014, 19.311], [7.601, 6.901, 23.867], [9.614, 0.708, 18.817], [7.598, 3.09, 22.339], [2.348, 7.219, 22.054], [0.617, 3.77, 15.065], [4.096, 8.339, 22.344], [2.393, 4.636, 19.713], [7.598, 9.708, 23.815], [0.596, 9.706, 23.811], [4.071, 5.429, 18.84], [2.348, 1.969, 22.052], [7.087, 10.454, 18.306], [4.067, 8.323, 20.162], [4.095, 6.899, 23.872], [3.913, 1.944, 18.559], [9.349, 1.972, 22.052], [8.428, 9.955, 14.789], [4.015, 3.199, 20.159], [0.622, 2.245, 18.614], [4.097, 3.09, 22.342], [9.397, 3.922, 16.218], [1.022, 9.157, 15.392], [2.53, 9.635, 19.767], [2.347, 5.75, 23.445], [5.847, 4.505, 21.858], [4.097, 1.649, 23.868], [4.099, 9.708, 23.817], [5.786, 9.096, 19.256], [7.596, 1.651, 23.866], [9.345, 9.75, 21.857], [3.403, 1.066, 16.468], [0.876, 7.268, 17.483], [9.348, 4.499, 21.856], [0.597, 1.648, 23.871], [7.606, 8.564, 20.199], [2.102, 2.403, 15.212], [2.566, 7.278, 16.429], [9.347, 5.752, 23.439], [9.531, 8.477, 17.775], [0.598, 8.336, 22.339], [2.35, 4.498, 21.861], [8.364, 4.22, 14.44], [8.08, 8.69, 12.41], [0.351, 5.513, 11.081], [7.478, 4.1, 11.481], [4.16, 9.134, 14.687], [9.514, 3.18, 11.717], [4.69, 9.002, 17.366], [4.286, 7.101, 13.533], [8.0, 6.928, 16.877], [1.346, 6.166, 18.967], [1.758, 6.931, 13.754], [6.128, 4.727, 19.552], [5.764, 2.385, 15.164], [6.195, 0.415, 15.808], [8.268, 1.745, 16.433], [1.781, 9.153, 17.953], [10.394, 5.271, 13.162], [9.805, 10.492, 16.418], [4.478, 6.714, 17.202], [5.143, 5.744, 15.373]]}, "structure_after_r2SCAN": {"cell_angstrom": [10.5, 10.5, 29.0], "elements": "O O O O Si O O Si O Si O Si O O O O O Si Si O O Si Si Si O Si O O O Si O O O Si Si O O O Si O Si O O Si O Si O O Si O O O O O Si O O O O O O Si O Si Si O O O Si O O Si O O Hf O O O O O Hf O Hf Hf O O O Hf Hf O Hf Hf O O Hf Hf O O O O O O O O O Hf O O Hf Hf O O O O O O O Hf O O O Hf Hf Hf O Hf Hf O O O Hf O O O Hf O O O Hf O Hf O Hf O O O O Eu O O O La Eu O O La O La O O La Eu Eu O", "tags": "11101010110011101010101001111111010100000111000000000001100111001111000111221212221211212222211111112212122121221211212111211122221221122111212211111111111111111111", "positions_angstrom": [[6.034, 4.229, 9.922], [7.683, 7.956, 9.763], [0.336, 0.668, 11.616], [5.884, 2.443, 5.4], [1.277, 8.043, 13.712], [0.564, 1.267, 5.315], [3.892, 3.503, 13.928], [8.22, 1.629, 8.2], [8.992, 5.888, 8.962], [4.759, 3.617, 12.565], [4.979, 0.571, 7.166], [3.121, 4.092, 7.583], [6.117, 7.594, 12.0], [10.187, 7.573, 13.831], [7.729, 7.682, 14.643], [8.508, 2.124, 5.161], [0.308, 7.689, 9.842], [9.2, 8.319, 5.777], [1.557, 7.619, 8.76], [8.0, 7.351, 5.171], [5.435, 0.737, 9.825], [5.835, 0.018, 8.419], [7.586, 7.597, 11.39], [1.862, 1.843, 8.677], [3.276, 1.653, 5.531], [4.407, 7.783, 8.949], [8.604, 1.882, 9.79], [3.489, 4.784, 9.012], [4.116, 4.805, 11.612], [4.685, 5.059, 10.052], [10.704, 5.656, 16.283], [1.257, 6.001, 8.498], [7.012, 6.582, 7.448], [0.01, 6.057, 9.574], [3.934, 6.487, 6.07], [2.908, 8.168, 9.472], [9.583, 1.3, 7.397], [5.411, 6.386, 5.376], [4.66, 1.943, 6.35], [0.157, 7.94, 5.128], [6.974, 6.236, 5.847], [1.476, 9.132, 12.564], [3.181, 1.987, 9.58], [10.032, 1.844, 10.79], [1.915, 0.639, 7.586], [9.534, 1.0, 5.794], [1.792, 3.168, 7.715], [2.84, 7.321, 5.211], [8.152, 7.243, 8.409], [7.395, 0.229, 8.012], [2.162, 9.77, 5.325], [4.149, 7.168, 7.512], [7.429, 4.682, 5.529], [3.195, 5.057, 6.295], [1.643, 8.293, 5.708], [3.087, 0.178, 11.298], [4.985, 6.651, 9.912], [9.048, 9.944, 5.526], [7.467, 2.858, 7.442], [8.366, 6.206, 11.706], [4.706, 2.199, 11.795], [4.128, 1.242, 10.639], [4.41, 3.12, 7.439], [1.981, 0.748, 5.94], [1.762, 0.178, 12.247], [0.588, 2.033, 9.6], [5.426, 8.992, 8.693], [2.168, 1.017, 13.586], [7.337, 3.072, 5.834], [9.196, 7.953, 7.38], [1.437, 8.235, 7.305], [8.781, 8.493, 13.729], [6.616, 1.966, 17.616], [1.541, 8.336, 19.827], [3.285, 0.13, 23.011], [1.533, 6.529, 23.435], [8.353, 2.649, 19.744], [3.289, 9.377, 21.427], [5.289, -0.108, 19.114], [6.786, 9.384, 21.424], [10.284, 0.132, 23.009], [6.786, 6.857, 21.624], [10.276, 9.036, 19.294], [6.785, 0.134, 23.008], [3.154, 2.986, 17.603], [7.117, 7.043, 17.98], [6.785, 1.607, 21.618], [8.56, 1.605, 18.094], [8.536, 7.971, 21.907], [8.536, 4.089, 23.38], [6.785, 5.384, 23.012], [1.537, 2.717, 21.909], [5.037, 4.088, 23.384], [1.734, 3.044, 19.829], [7.002, 4.061, 14.844], [3.692, 9.36, 15.895], [6.295, 4.142, 12.856], [1.521, 1.176, 16.32], [10.29, 3.006, 17.869], [8.123, 4.458, 16.727], [1.536, 4.087, 23.38], [10.286, 6.852, 21.614], [2.882, 0.61, 18.865], [8.539, 6.531, 23.434], [10.41, 0.39, 18.521], [8.536, 2.721, 21.906], [3.286, 6.85, 21.621], [1.146, 3.441, 14.848], [5.034, 7.969, 21.911], [3.32, 4.266, 19.296], [8.536, 9.339, 23.382], [1.534, 9.336, 23.378], [5.075, 5.102, 18.793], [3.286, 1.6, 21.62], [7.982, 10.101, 17.792], [4.982, 7.946, 19.686], [5.033, 6.53, 23.439], [4.743, 1.567, 18.186], [10.287, 1.603, 21.62], [8.999, 9.902, 14.495], [4.818, 2.784, 19.751], [1.445, 1.889, 18.278], [5.035, 2.72, 21.909], [9.994, 3.656, 16.022], [1.564, 8.782, 15.164], [3.438, 9.276, 19.365], [3.285, 5.38, 23.013], [6.785, 4.135, 21.426], [5.035, 1.28, 23.435], [5.037, 9.338, 23.384], [6.719, 8.883, 18.939], [8.534, 1.281, 23.433], [10.283, 9.38, 21.424], [4.177, 0.864, 16.11], [1.679, 6.947, 16.912], [10.286, 4.13, 21.423], [1.535, 1.278, 23.438], [8.532, 8.269, 19.802], [2.735, 2.212, 15.025], [3.331, 7.054, 15.768], [10.285, 5.383, 23.007], [10.37, 8.145, 17.411], [1.536, 7.966, 21.906], [3.288, 4.129, 21.428], [8.94, 4.383, 14.322], [8.427, 8.765, 12.184], [0.154, 4.996, 10.741], [7.921, 4.258, 10.947], [4.664, 9.071, 14.27], [9.571, 2.929, 11.872], [5.374, 8.908, 16.952], [4.738, 6.841, 13.568], [8.628, 6.707, 16.394], [2.539, 5.844, 18.247], [2.062, 6.692, 13.379], [7.192, 4.592, 19.17], [6.463, 2.239, 14.854], [6.762, 0.191, 15.462], [9.062, 1.686, 16.103], [2.674, 8.672, 17.603], [10.87, 4.968, 12.981], [10.424, 10.218, 16.142], [4.944, 6.601, 17.257], [5.851, 5.581, 15.443]]}, "run_times": ["melt and quench of 2 cells with the learned potential PET-MAD, 64 runs (164 atoms): 2,066 to 4,894 s each on 4 vCPUs (AMD EPYC, Intel Xeon).", "r²SCAN relaxation in VASP, 127 runs (164 atoms): 2,316 to 6,812 s each on 16 vCPUs (AMD EPYC, Intel Xeon).", "HSE06 single point in VASP, 4 runs (164 atoms): 1,960 to 2,099 s each on 16 vCPUs (AMD EPYC)."]}